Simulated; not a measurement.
{"formula": "C10H8AgCuN5O8", "space_group": "P-1", "property": "orbital make-up of the electronic states", "method": {"name": "r²SCAN+rVV10, with Löwdin's projections of the states", "program": "our DFT code", "known_error": "In our tests on 61 crystals, our DFT code and VASP agreed within 0.05 eV on a centre and 1 point on a share nine times in ten, but another choice of orbitals often changes a share by 10 to 60% of itself, and typically moves a centre by 0.1 eV, or by 0.3 for an early metal's d and 0.7 for a metal's p."}, "notes": ["Our DFT code projects the states on free atoms' orbitals, made orthogonal by Löwdin's method, and our own script averages over energy, so counts and shares are approximate.", "A shell's centre is the mean energy of the middle 80% of its filled states, over all its element's atoms, and its marks are the means around their 10% and 90% points. Its count includes its share of the bonds, so a formally empty shell has one too.", "What a shell has below the lowest energy that is counted, as in the 2s bands of N, O and F, is left out, so its count can be short.", "Energies are from the valence-band top, and states are counted down to −12 eV. A shell may have gaps between its marks, so its centre is a mean and needn't be a level. Weight in a distant band can pull a mark far out, and the centre too.", "The shares of the highest filled and the lowest empty state are means over any states that are degenerate with them. Those within 0.3 eV can differ, since a flatter band nearby can outweigh that state.", "The rest of the states lies in shells that aren't named, such as most elements' outer s, or in no orbital, as between the atoms. Most metals' empty p shells aren't projected on, so their neighbours' counts and shares take in part of that weight.", "The remaining notes are on the crystal's structure and ground state.", "Without a U, the gap in r²SCAN+rVV10 of a compound with moments on an open d shell can be several times too narrow.", "r²SCAN+rVV10 can choose the wrong magnetic order, or give one to a crystal that really has none."], "caution": "The crystal's structure or ground state is in some doubt; see the notes after the results.", "values": {"filled_shells": {"Ag 4d": {"electrons_per_atom": 9.8, "centre_eV": -1.82, "lower_mark_eV": -3.7, "upper_mark_eV": -0.6}, "Cu 3d": {"electrons_per_atom": 9.2, "centre_eV": -2.52, "lower_mark_eV": -5.0, "upper_mark_eV": -0.8}, "C 2p": {"electrons_per_atom": 2.2, "centre_eV": -6.2, "lower_mark_eV": -9.6, "upper_mark_eV": -2.4}, "O 2p": {"electrons_per_atom": 4.7, "centre_eV": -4.05, "lower_mark_eV": -8.5, "upper_mark_eV": -1.3}, "N 2p": {"electrons_per_atom": 2.9, "centre_eV": -5.99, "lower_mark_eV": -9.2, "upper_mark_eV": -2.6}, "H 1s": {"electrons_per_atom": 0.6, "centre_eV": -7.03, "lower_mark_eV": -9.4, "upper_mark_eV": -4.5}}, "shares_within_0.3_eV_of_the_valence_band_top_percent": {"Cu 3d": 28, "Ag 4d": 27, "O 2p": 24, "N 2p": 10, "C 2p": 3, "H 1s": 1, "the rest": 8}, "shares_within_0.3_eV_of_the_conduction_band_bottom_percent": {"Cu 3d": 34, "N 2p": 25, "C 2p": 20, "O 2p": 14, "H 1s": 1, "the rest": 6}, "shares_of_the_highest_filled_state_percent": {"Cu 3d": 42, "O 2p": 29, "Ag 4d": 15, "N 2p": 6, "C 2p": 2, "H 1s": 1, "the rest": 6}, "shares_of_the_lowest_empty_state_percent": {"Cu 3d": 54, "O 2p": 18, "N 2p": 13, "C 2p": 5, "H 1s": 1, "the rest": 8}, "other_spins_edge_below_the_valence_band_top_eV": 0.21, "other_spins_edge_above_the_conduction_band_bottom_eV": 0.2, "top_and_bottom_have_opposite_spins": false}, "structure": {"cell": {"a": 6.051, "b": 8.302, "c": 13.549, "alpha": 78.68, "beta": 88.21, "gamma": 88.09}, "sites": [["Ag", "2i", 0.0555, 0.8009, 0.7411], ["Cu", "1a", 0, 0, 0], ["Cu", "1h", 0.5, 0.5, 0.5], ["C", "2i", 0.0014, 0.1305, 0.5769], ["C", "2i", 0.0982, 0.7221, 0.4704], ["C", "2i", 0.1449, 0.5426, 0.1897], ["C", "2i", 0.1535, 0.3139, 0.9434], ["C", "2i", 0.1722, 0.7015, 0.1362], ["C", "2i", 0.1796, 0.4736, 0.8908], ["C", "2i", 0.2934, 0.9177, 0.3122], ["C", "2i", 0.3161, 0.2217, 0.0173], ["C", "2i", 0.3916, 0.7702, 0.3578], ["C", "2i", 0.3895, 0.2946, 0.6755], ["O", "2i", 0.2198, 0.9276, 0.8681], ["O", "2i", 0.2638, 0.0754, 0.0578], ["O", "2i", 0.3135, 0.4239, 0.6179], ["O", "2i", 0.2979, 0.2236, 0.754], ["O", "2i", 0.3461, 0.2983, 0.4113], ["O", "2i", 0.3659, 0.8627, 0.5981], ["O", "2i", 0.4864, 0.29, 0.0333], ["O", "2i", 0.4925, 0.2778, 0.2654], ["N", "2i", 0.0218, 0.7716, 0.0711], ["N", "2i", 0.0296, 0.5446, 0.8241], ["N", "2i", 0.0973, 0.968, 0.3456], ["N", "2i", 0.294, 0.6749, 0.4374], ["N", "2i", 0.4911, 0.2376, 0.3593], ["H", "2i", 0.0217, 0.6449, 0.5353], ["H", "2i", 0.1621, 0.0918, 0.5511], ["H", "2i", 0.2659, 0.4817, 0.2428], ["H", "2i", 0.3143, 0.7728, 0.1449], ["H", "2i", 0.2817, 0.027, 0.8274], ["H", "2i", 0.3214, 0.5434, 0.9025], ["H", "2i", 0.3436, 0.8551, 0.8976], ["H", "2i", 0.3723, 0.9972, 0.2488]], "relaxed_in": "r²SCAN+rVV10", "starting_structure": "a measured one from the Crystallography Open Database"}, "ground_state": {"method": "r²SCAN+rVV10", "program": "our DFT code", "energy_above_hull_meV_per_atom": 330, "magnetic_order": "ferromagnetic", "kind_of_order_is_decided_in_this_method": false}, "notes_on_the_results": {"notes": ["The remaining notes are on the crystal's structure and ground state.", "Its volume ends 7% smaller than in the measured structure from which it began.", "The magnetic order is undecided, since the lowest states are too close to rank with confidence."]}, "run_times": {"this_property": ["Our DFT code, r²SCAN+rVV10 single point with density of states (66 atoms, 36 k-points, 315-point k-mesh for the density of states, spin-polarised): 6.8 min on 16 vCPUs (AMD EPYC)."]}}